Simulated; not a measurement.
{"formula": "Ge2SeS", "space_group": "P2_1/m", "property": "point defect", "of": {"defect": "F on S's site"}, "method": {"name": "HSE06 supercell at one k-point, with the atoms held where r²SCAN+rVV10 left them after a search in PBEsol, and corrected for its size", "program": "VASP 6.6.1, with our DFT code for the band gap and the permittivities, and pydefect 0.10.1 for the correction", "known_error": "Twenty donors' levels were 0.13 eV from measured ones on average, but the eight deeper than 0.1 eV were 0.3 off and the worst 1.2."}, "notes": ["Charges from +1 to −1 were calculated, in a supercell of 48 atoms whose images lie 9.7 Å apart. There, at one mean-value k-point, away from Γ, VASP relaxed ten defect structures with PBEsol, and then, with r²SCAN+rVV10, the best at each charge that the defect held. A relaxation stops, often at its first step in the second functional, once it is predicted to gain under 4 meV more in the first or 8 meV in the second, and that gain is counted. One that runs out of steps may have up to 50 meV left. The size correction (after Kumagai and Oba) uses a static permittivity of 17 to 22 by axis.", "Only the nearest neighbours are listed, so longer bonds may be left out.", "The remaining notes are on the crystal's structure and ground state.", "The gap in r²SCAN+rVV10 is typically 20 to 30% too narrow, by our tests."], "caution": "Some of these results are doubtful; see the notes after them.", "values": {"host_band_gap_eV": 1.54, "stable_charges": [1, -1], "transition_levels": [{"charges": "+1/-1", "above_valence_band_eV": 0.98, "below_conduction_band_eV": 0.56}]}, "structure": {"cell": {"a": 4.499, "b": 3.708, "c": 10.725, "beta": 90.54}, "sites": [["Ge", "2e", 0.1103, 0.25, 0.3669], ["Ge", "2e", 0.3631, 0.25, 0.8847], ["Se", "2e", 0.5082, 0.25, 0.6536], ["S", "2e", 0.9856, 0.25, 0.1462]], "relaxed_in": "r²SCAN+rVV10", "starting_structure": "an ordered model of a disordered alloy, made by putting other elements into a structure from the Materials Project or the Crystallography Open Database and relaxing it with the learned potential PET-OMat"}, "ground_state": {"method": "r²SCAN+rVV10", "program": "our DFT code", "energy_above_hull_meV_per_atom": 30, "magnetic_order": "none"}, "repeats": [{"of": "the study of a defect in HSE06", "report": ["Our DFT code repeated one HSE06 run for each charge that counts, on the structure that was picked from VASP's runs, with its own PAW files. Counting from the valence-band top, it has (+1/−1) at 0.97 eV (0.98 eV). VASP's values are in brackets. The gap, the step from the supercell's k-point to the true valence-band top and the permittivity weren't repeated. Our DFT code's orbitals weren't examined, so VASP's runs decide which states count."], "run_times": {"this_calculation": ["Our DFT code, HSE06 single point, 4 runs (48 atoms, 1 k-point): from 43 s (charged cell) to 98 s (spin-polarised) on 16 vCPUs (AMD EPYC), summing to 4.1 min.", "pydefect, finite-size charge corrections, 2 runs: 2 to 3 s each on 4 vCPUs (AMD EPYC).", "Our DFT code, r²SCAN+rVV10 single point with band energies (8 atoms, 120 k-points, bands at 26 k-points): 14 s on 4 vCPUs (AMD EPYC).", "Together these used 67 vCPU-minutes."]}}], "notes_on_the_results": {"notes": ["VASP then ran HSE06 on three of the defect's structures and on the perfect cell, with the atoms held. Those are the states that were stable in r²SCAN or might become so, and the hybrid hasn't tested any other charge. The valence-band top is the perfect cell's highest level, moved by r²SCAN's step from its k-point to the true top, and the gap of 1.5 eV is HSE06's by our DFT code.", "As the Fermi level rises through the gap, the defect's charge goes from +1 to −1. (+1/−1) lies 0.98 eV above the valence-band top and 0.56 eV below the conduction-band bottom. It takes more than one electron at once (negative U), and there the charge 0 lies 0.10 eV higher.", "Counting from the valence-band top, the study from r²SCAN+rVV10's energies, in the same gap, has (+1/−1) at 0.88 eV.", "At a charge of +1, it has 2 Ge at 2.01 to 2.16 Å, where S had 3 Ge at 2.44 Å, and lies 0.5 Å off the site, and one Ge atom has moved 0.9 Å away from the defect's site. At a charge of −1, it has 1 Ge at 1.85 Å, where S had 3 Ge at 2.44 Å, and lies 0.9 Å off the site, and 2 Ge atoms have moved 1.0 Å off their sites.", "At a charge of −1 at least one starting structure didn't settle, or rearranged the whole cell, and is left out."]}, "run_times": {"this_property": ["Our DFT code, r²SCAN single point, 2 runs (8 atoms): 7 s (60 k-points) and 12 s (200 k-points) on 4 vCPUs (AMD EPYC).", "Our DFT code, r²SCAN single point with band energies, 3 runs (8 atoms): from 6 s (60 k-points, bands at 24 k-points) to 16 s (60 k-points, bands at 110 k-points) on 4 vCPUs (AMD EPYC), summing to 33 s.", "Our DFT code, HSE06 single point with band energies (8 atoms, 96 k-points, bands at 4 k-points): 1.8 min on 16 vCPUs (AMD EPYC).", "Our DFT code, r²SCAN DFPT Γ-point phonons, permittivity and Born charges with their ground state (8 atoms, 120 k-points, 360-point k-mesh for the density and further k-points of its own for the field's response): 2.0 min on 16 vCPUs (AMD EPYC).", "pydefect, finite-size charge corrections, 11 runs: 2 to 3 s each on 4 vCPUs, summing to 25 s.", "Its runs, timed or not, include those on the perfect crystal, and the semilocal search for the defect's structures."]}}